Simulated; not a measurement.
{"formula": "La2Ni4Ga3Ge", "space_group": "P-4m2", "property": "Bader charges", "method": {"name": "r²SCAN, with Bader's analysis of the density", "program": "our DFT code", "known_error": "In our tests on over 100 crystals, our DFT code's and VASP's mean charges of an element differed by 0.01 e in the median, and by about 0.3 e at most, in perchlorates, where our DFT code's match a calculation with all the electrons."}, "notes": ["Sites are numbered by element in the order of the structure's list, and are given only where an element's atoms differ by 0.05 e or more.", "A Bader charge is not an oxidation state: in a salt it's usually smaller, and in an alloy it also counts how the atoms share the space.", "Our own script averages the atoms' charges, and gives any maximum of the density on a bond between two like atoms of a non-metal or metalloid to those atoms.", "Electrons between the atoms, as in an electride, count as an atom's unless the density has a maximum there."], "structure": {"cell": {"a": 4.237, "c": 9.625}, "sites": [["La", "2g", 0, 0.5, 0.2482], ["Ni", "1a", 0, 0, 0], ["Ni", "1b", 0.5, 0.5, 0], ["Ni", "2g", 0, 0.5, 0.6256], ["Ga", "1c", 0.5, 0.5, 0.5], ["Ga", "2g", 0, 0.5, 0.8808], ["Ge", "1d", 0, 0, 0.5]], "relaxed_in": "r²SCAN", "starting_structure": "a calculated one from the Alexandria database"}, "values": {"mean_charges_e": {"La": 1.53, "Ni": -0.57, "Ga": -0.13, "Ge": -0.39}, "charges_of_unlike_sites_e": {"Ni1": -0.52, "Ni2": -0.51, "Ni3": -0.63, "Ga1": -0.01, "Ga2": -0.18}, "mean_basin_volumes_Å3": {"La": 20.9, "Ni": 15.8, "Ga": 16.5, "Ge": 18.3}}, "ground_state": {"method": "r²SCAN", "program": "our DFT code", "energy_above_hull_meV_per_atom": 24, "magnetic_order": "none"}, "run_times": {"this_property": ["Our DFT code, r²SCAN single point with Bader charges (10 atoms, 576 k-points): 60 s on 4 vCPUs (AMD EPYC)."]}}